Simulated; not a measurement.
{"formula": "Co5Ni3Al18", "space_group": "Cm", "property": "orbital make-up of the electronic states", "method": {"name": "r²SCAN, with Löwdin's projections of the states", "program": "our DFT code", "known_error": "In our tests on 61 crystals, our DFT code and VASP agreed within 0.05 eV on a centre and 1 point on a share nine times in ten, but another choice of orbitals often changes a share by 10 to 60% of itself, and typically moves a centre by 0.1 eV, or by 0.3 for an early metal's d and 0.7 for a metal's p."}, "notes": ["Our DFT code projects the states on free atoms' orbitals, made orthogonal by Löwdin's method, and our own script averages over energy, so counts and shares are approximate.", "A shell's centre is the mean energy of the middle 80% of its filled states, over all its element's atoms, and its marks are the means around their 10% and 90% points. Its count includes its share of the bonds, so a formally empty shell has one too.", "Energies are from the Fermi level, and states are counted down to −12 eV, or −17 for Al 3p. A shell may have gaps between its marks, so its centre is a mean and needn't be a level. Weight in a distant band can pull a mark far out, and the centre too.", "Densities of states are of both spins, and are converged to about 5%, except beside narrow peaks and in dips. Those at the Fermi level are averaged over about 0.1 eV, so beside a steep edge they take in its tail.", "The rest of the states lies in shells that aren't named, such as most elements' outer s, or in no orbital, as between the atoms. Most metals' empty p shells aren't projected on, so their neighbours' counts and shares take in part of that weight.", "The remaining notes are on the crystal's structure and ground state.", "r²SCAN puts the magnetic metals Cr, Fe and Co too low in energy beside many of their compounds, so one that has been made can seem unstable, most of all where that element is among its competing phases."], "values": {"filled_shells": {"Co 3d": {"electrons_per_atom": 8.1, "centre_eV": -1.97, "lower_mark_eV": -3.7, "upper_mark_eV": -0.9}, "Ni 3d": {"electrons_per_atom": 8.9, "centre_eV": -2.69, "lower_mark_eV": -4.2, "upper_mark_eV": -1.5}, "Al 3p": {"electrons_per_atom": 2.2, "centre_eV": -4.25, "lower_mark_eV": -8.5, "upper_mark_eV": -1.2}}, "states_at_the_fermi_level_per_eV_per_atom": 0.19, "mean_states_per_eV_per_atom_in_ranges_from_the_fermi_level": {"−1.5 to 0 eV": 0.56, "−0.3 to 0 eV": 0.22, "0 to 0.3 eV": 0.21, "0 to 1.5 eV": 0.25}, "shares_at_the_fermi_level_percent": {"Al 3p": 41, "Co 3d": 36, "Ni 3d": 10, "the rest": 13}, "states_at_the_fermi_level_per_eV_per_atom_of_its_element": {"Co 3d": 0.35, "Ni 3d": 0.16, "Al 3p": 0.11}}, "structure": {"cell": {"a": 12.028, "b": 4.031, "c": 15.148, "beta": 105.83}, "sites": [["Co", "2a", 0, 0, 0], ["Co", "2a", 0.0005, 0, 0.5003], ["Co", "2a", 0.1815, 0, 0.4191], ["Co", "2a", 0.7744, 0, 0.2105], ["Co", "2a", 0.7744, 0, 0.7111], ["Ni", "2a", 0.1803, 0, 0.9185], ["Ni", "2a", 0.5932, 0, 0.2919], ["Ni", "2a", 0.5947, 0, 0.793], ["Al", "2a", 0.1893, 0, 0.7609], ["Al", "2a", 0.1912, 0, 0.2644], ["Al", "2a", 0.2048, 0, 0.5826], ["Al", "2a", 0.2056, 0, 0.0844], ["Al", "2a", 0.3833, 0, 0.4846], ["Al", "2a", 0.3826, 0, 0.9888], ["Al", "2a", 0.3921, 0, 0.2227], ["Al", "2a", 0.3924, 0, 0.7211], ["Al", "2a", 0.5669, 0, 0.6276], ["Al", "2a", 0.5692, 0, 0.1277], ["Al", "2a", 0.5857, 0, 0.9499], ["Al", "2a", 0.5925, 0, 0.4522], ["Al", "2a", 0.789, 0, 0.3847], ["Al", "2a", 0.7918, 0, 0.8833], ["Al", "2a", 0.88, 0, 0.6003], ["Al", "2a", 0.8881, 0, 0.1061], ["Al", "2a", 0.9827, 0, 0.8273], ["Al", "2a", 0.9838, 0, 0.3302]], "relaxed_in": "r²SCAN", "starting_structure": "a calculated one from the Materials Project"}, "ground_state": {"method": "r²SCAN", "program": "our DFT code", "energy_above_hull_meV_per_atom": 7, "magnetic_order": "none"}, "notes_on_the_results": {"notes": ["Within 1.5 eV of the Fermi level the density of states, per eV and atom and averaged over about 0.1 eV, is highest (1.25) at the lower end of that range. Within 1.5 eV of the Fermi level it is lowest (0.19) at the Fermi level."]}, "run_times": {"this_property": ["Our DFT code, r²SCAN single point with density of states (26 atoms, 10×10×10 k-mesh, 17×17×17 k-mesh for the density of states): 15 min on 16 vCPUs (AMD EPYC)."]}}